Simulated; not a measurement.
{"formula": "Y2NiPt3Ge4", "space_group": "P-4m2", "property": "surface energy and work function", "of": {"face": "(1 1 2)", "termination": "PtGe, with Y2NiPtGe2 at 0.60 Å beneath it as cut"}, "method": {"name": "r²SCAN on a slab", "program": "dft", "known_error": "In our r²SCAN tests, work functions were 0.2 eV too low on average and up to 0.7 (37 faces of 16 crystals), and five elements' mean surface energies within 21% of measurement; compounds' are untested."}, "notes": ["The slab has no spin, so any moment that Ni would take up at the face is left out.", "The surface stress is rough: in our test on one face of a metal, it went from 0.8 to 1.9 N/m with the mesh and the thickness.", "The cut breaks 11.4 Y–Ge (3.16 to 3.40 Å), 8.6 Pt–Ge (2.46 to 2.51 Å), 8.6 Y–Pt (3.21 to 3.24 Å), 2.9 Ni–Ge (2.46 Å), 2.9 Ni–Pt (2.94 Å) and 2.9 Y–Ni (3.24 Å) bonds per nm², for the two new faces together.", "The slab is bare and stoichiometric. A learned potential (PET-OMat) chose its cut and starting positions, from which r²SCAN relaxed it. A reconstruction may have been missed, and no other thickness was tried.", "The values leave out spin–orbit coupling."], "structure": {"cell": {"a": 4.159, "c": 10.34}, "sites": [["Y", "2g", 0, 0.5, 0.2397], ["Ni", "1a", 0, 0, 0], ["Pt", "1b", 0.5, 0.5, 0], ["Pt", "2g", 0, 0.5, 0.6361], ["Ge", "1c", 0.5, 0.5, 0.5], ["Ge", "1d", 0, 0, 0.5], ["Ge", "2g", 0, 0.5, 0.8721]], "relaxed_in": "r²SCAN", "starting_structure": "a calculated one from the Alexandria database", "slab": {"atoms": 50, "thickness_A": 12.8, "surface_cell": {"a": 5.88, "b": 11.9, "gamma": 90.0}}}, "values": {"surface_energy_J_per_m2": 1.03, "work_function_eV": 4.21, "tensile_surface_stress_averaged_over_directions_N_per_m": 2.0, "outer_atoms_move_out_from_slab_middle_A": {"Pt": -0.3, "Ge": -0.1}}, "ground_state": {"method": "r²SCAN", "program": "dft", "energy_above_hull_meV_per_atom": 24, "magnetic_order": "none"}, "run_times": {"this_property": ["The learned potential PET-OMat, first guess at the structure, which DFT may not use (10 atoms): 9 s on 4 vCPUs (AMD EPYC).", "The learned potential PET-OMat, screening and relaxations of candidate slabs, 3 runs (at most 112 atoms): from 37 s (1 face) to 4.7 min (13 faces) on 16 vCPUs (AMD EPYC), summing to 6.0 min.", "r²SCAN relaxation in a fixed cell, 4 runs (cell with vacuum): from 24 s (20 atoms, 81 k-points, 5 steps) to 3.4 min (50 atoms, 28 k-points, 6 steps) on 16 vCPUs, summing to 9.2 min.", "r²SCAN single point, 8 runs: from 29 s (10 atoms, 1,183 k-points) to 1.7 min (30 atoms, 78 k-points, cell with vacuum) on 16 vCPUs, summing to 9.5 min.", "Together these used 6.6 vCPU-hours.", "These runs were for 4 cuts of its faces together."]}}